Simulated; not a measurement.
{"formula": "CaZnSiO4·H2O", "space_group": "Cc", "property": "refractive index and optical absorption", "method": {"name": "r²SCAN by independent particles, moved to HSE06's gap, without excitons, local fields, phonons or spin–orbit coupling", "program": "dft", "known_error": "In our tests on 54 crystals with direct gaps over 1.2 eV, it missed the refractive index measured below the gap by 3% on average, while Abbe numbers were about a quarter too high, and absorption near the edge was often only half the measured."}, "notes": ["The remaining notes are on the crystal's structure and ground state.", "The gap in r²SCAN is typically 20 to 30% too narrow, by our tests."], "values": {"refractive_index_at_long_wavelengths": 1.65, "electronic_permittivity": 2.73, "refractive_index_at_589_nm": 1.67, "birefringence_at_long_wavelengths": 0.005, "birefringence_at_589_nm": 0.005, "abbe_number": 63, "onset_of_direct_absorption_at_1_per_μm_eV": 6.14, "onset_above_band_gap_eV": 0.53, "onset_of_direct_absorption_at_10_per_μm_eV": 6.64, "direct_absorption_at_589_nm_per_μm": 0, "efficiency_of_an_ideal_solar_cell_0.5_μm_thick_by_direct_absorption_percent": 0.0}, "measured": ["Measured: refractive index 1.667 (clinohedrite, at 589 nm, single value for biaxial crystal).", "Measured: size of the birefringence 0.007 (clinohedrite, single crystal, at 589 nm)."], "structure": {"cell": {"a": 5.111, "b": 15.859, "c": 5.413, "beta": 103.27}, "sites": [["Ca", "4a", 0, 0.0726, 0], ["Zn", "4a", 0.1545, 0.2495, 0.3603], ["H", "4a", 0.2994, 0.0826, 0.5793], ["H", "4a", 0.4717, 0.0125, 0.7533], ["Si", "4a", 0.1647, 0.3619, 0.8788], ["O", "4a", 0.2563, 0.4547, 0.8063], ["O", "4a", 0.2809, 0.3405, 0.1774], ["O", "4a", 0.293, 0.0418, 0.7153], ["O", "4a", 0.2911, 0.2927, 0.7068], ["O", "4a", 0.3365, 0.1438, 0.3112]], "relaxed_in": "r²SCAN", "starting_structure": "a measured one from the Crystallography Open Database"}, "ground_state": {"method": "r²SCAN", "program": "dft", "energy_above_hull_meV_per_atom": 0, "magnetic_order": "none"}, "notes_on_the_results": {"notes": ["Every transition is moved up by 1.26 eV, which makes the least direct gap 5.61 eV, as in HSE06. That is also its band gap.", "The transition across r²SCAN's least direct gap, at Γ, is forbidden or nearly so: its Kane energy 2|p|²/m is under 0.01 eV. The first transition at that point whose mean Kane energy is 1 eV or more lies 0.54 eV higher.", "Direct absorption that is under 1 per μm, but can still matter in a thick piece, begins at the least direct gap of 5.61 eV.", "Some polarisation reaches 1 per μm at 6.05 eV, and at 6.22 eV all of them do, a spread of 0.17 eV. The first polarisation lies at 42° from c and the last along b, 90° apart.", "Up to 13 eV, the mean ε₂, smoothed, has a peak of 3.1 at 11.0 eV.", "The onsets share the error of HSE06's gap. In our tests on crystals other than halides to which it gave 4 to 6 eV, HSE06 missed 14 measured band gaps by 0.4 eV on average, nearly always too narrow, and 28 edges of absorption by as much, either way."]}, "run_times": {"this_property": ["HSE06 single point with band energies (20 atoms, 36 k-points, bands at 4 k-points): 32 s on 16 vCPUs (AMD EPYC).", "r²SCAN single point with independent-particle optics, 2 runs (20 atoms, 108 k-points): 34 s (1 k-point for the optics, 42 empty bands) and 8.7 min (61 empty bands) on 4 vCPUs (AMD EPYC).", "Together these used 46 vCPU-minutes."]}}